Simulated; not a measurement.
{"formula": "Pt3Zn2", "space_group": "P4/mmm", "property": "optical response and colour of a metal", "method": {"name": "r²SCAN", "program": "dft", "known_error": "In our tests on 21 metals, its reflectance near 633 nm missed the measured one by 4 percentage points in the median, but by 19 to 28 in copper, TiN and AuAl₂, and in an earlier test by 38 in VN."}, "notes": ["The spectrum is that of independent particles, without local fields or spin–orbit coupling. The free electrons' damping isn't calculated, but taken as 0.1 eV. The transitions between bands are smeared by 0.1 eV, and their lifetimes, which would smooth peaks and dips, are left out.", "A reflectance is a flat surface's at normal incidence, and the colour is that of its mirror reflection in daylight. They and ε are means over polarisations. The film is free-standing and has that mean ε, and the sunlight is AM1.5G. The sphere is far smaller than the wavelength, and a value for a range is a mean over photon energy.", "The lowest plasmon is taken as the first energy at which ε₁ rises through zero with an ε₂ under 2, or under 5 if that zero is sharp."], "structure": {"cell": {"a": 2.821, "c": 18.074}, "sites": [["Pt", "1a", 0, 0, 0], ["Pt", "1d", 0.5, 0.5, 0.5], ["Pt", "2g", 0, 0, 0.1952], ["Pt", "2g", 0, 0, 0.3892], ["Zn", "2h", 0.5, 0.5, 0.0979], ["Zn", "2h", 0.5, 0.5, 0.294]], "relaxed_in": "r²SCAN", "starting_structure": "a calculated one from the Alexandria database"}, "values": {"unscreened_plasma_energy_of_free_electrons_eV": 6.55, "least_unscreened_plasma_energy_over_polarisations_eV": 5.71, "polarisation_of_plasmon_and_onset": "across c", "lowest_plasmon_eV": null, "interband_onset_eV": null, "reflectance_percent": {"450 nm": 55, "550 nm": 60, "633 nm": 61, "650 nm": 62}, "permittivity_at_633_nm": {"ε1": -7.4, "ε2": 17}, "interband_ε2": {"0.5 eV": 72, "0.75 eV": 61, "1 eV": 28, "1.25 eV": 20, "1.5 eV": 17, "2 eV": 17, "3 eV": 11, "5 eV": 6.2}, "plasmonic_quality_−ε1/ε2_at_633_nm": 0.43, "colour_CIELAB": {"L*": 82, "a*": 0, "b*": 5, "C*": 5}, "sunlight_absorbed_by_an_opaque_piece_percent": 31, "daylight_through_a_10_nm_film_percent": 27, "width_of_hyperbolic_range_eV": 0.0, "absorption_of_a_small_sphere_in_water_um2_per_um3": {"400 to 700 nm": 19, "700 to 1350 nm": 4.7}, "mean_interband_ε2_from_800_to_2500_nm": 38}, "ground_state": {"method": "r²SCAN", "program": "dft", "energy_above_hull_meV_per_atom": 22, "magnetic_order": "none"}, "notes_on_the_results": {"notes": ["The free electrons' plasma energy is 6.55 eV (6.9 across c and 5.7 along c). The plasmon is given for light polarised across c, where the crystal conducts best. That polarisation's ε₁ first rises through zero at 4.58 eV, but with an ε₂ of 6.6 that is too damped to count as a plasmon. That polarisation has no plasmon up to 24 eV.", "For light polarised across c, the ε₂ of the transitions between bands is already over 1 at 0.3 eV, the lowest energy that is looked at, so no onset is given.", "At 633 nm, by axis, ε is −4.8 + 18i across c and −13 + 16i along c. Depending on the polarisation, it reflects 58% across c and 69% along c, a contrast of 11 points.", "The absorption of a small sphere of it in water has no strong, clear peak between 0.5 and 5 eV, but rises to 65 μm² per μm³ by 5 eV. The sphere's plasmon needs ε₁ near −3.5 and a small ε₂.", "From 4.59 eV to 5.27 eV, ε₁ is negative for one polarisation and positive for another. But to count as hyperbolic it has to be larger in size than ε₂ in both, and no such range is 0.05 eV wide. Within that stretch it comes nearest at 4.76 eV, where ε is 0.27 + 6.8i across c and −0.68 + 5.4i along c."]}, "run_times": {"this_property": ["r²SCAN single point with independent-particle optics (10 atoms, 484 k-points, 242-point k-mesh for the optics, 157 bands, k·p interpolation between the k-points): 2.4 min on 4 vCPUs (AMD EPYC)."]}}